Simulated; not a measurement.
{"title": "A matched pair for the selective deposition of Ru: Ru(EtCp)₂, with SiMe₃(NHSiMe₃) as the inhibitor, on Ru(0001) and on SiOCH", "precursor": "Ru(EtCp)₂ [bis(ethylcyclopentadienyl)ruthenium]", "inhibitor": "SiMe₃(NHSiMe₃) [hexamethyldisilazane]", "co-reactant": "H₂ [hydrogen]", "series": ["Selective deposition: Ru(EtCp)₂ [bis(ethylcyclopentadienyl)ruthenium], after each inhibitor, on two surfaces. The first is bare Ru(0001), and the second is methylated amorphous SiO₂ (a model of SiOCH), with 2.8 Si–CH₃ and 1.4 OH per nm²"], "method": "Plane-wave PAW DFT, on periodic slabs. Learned potentials quenched any glass and proposed the poses and paths, and r²SCAN+rVV10 refined the lowest, so it gives the structures, bond lengths and charges. The other functionals' energies are single points on those structures, with hybrids only where the slab has a gap. A lower pose or path may exist, and only a few sorts of first reaction were searched. On a layer those were up to three sorts at what is left of the surface, and one attack on the inhibitor.", "known_errors": "Such calculations failed our test of whether they predict a measured selectivity. A kinetic rule, which we fixed beforehand, turned their energies into a call of growth on one surface, on the other, or with no selectivity. It was right for 22 of 50 published cases (44%), where always saying “no selectivity” is right for 25. Of the 25 selective cases it got 6 and had 3 backwards, and it called 9 of the other 25 selective. Where all the functionals agreed it was right for 19 of 38. On 24 further cases it got 11, as does that same guess. This tests the slabs, the energies and that rule together, and says nothing of any one energy's accuracy. The simpler comparisons of rates that are given here weren't tested themselves, and neither they nor the methods' agreement should be read as a forecast of whether or where a film grows. Each surface is one small, ideal patch, which is taken to stay as it is. A rate is that of the most reactive site that was found, however scarce, so a face with few such sites can seem as reactive as one with many. Steps, grain boundaries, dirt, later reactions, the precursor's decomposition in the gas and the growth of nuclei are left out, so a ratio of first steps' rates isn't a film's selectivity. This method's transition states missed our check against measurements: r²SCAN+rVV10 put 18 of 19, mostly of small molecules on silicon and metals, lower against the gas than experiments do, and was off by 0.38 eV on average (76% of their mean size, or 3.7 decades in a rate at 250 °C), and rev-vdW-DF2 by 0.30 eV (59%). A second check judged r²SCAN+rVV10's mean errors by pass marks that we fixed beforehand. Its measurements are mostly of small molecules, and its desorptions mostly of weakly bound ones, near 200 K. The 55 free-energy barriers to desorption from metals were 22% off, mostly too high, which passes, but is no better than guessing one value for all (rev-vdW-DF2 was 30% off, mostly too low, and misses). Without Au and Ag r²SCAN+rVV10's error is 32%, which would miss. The 31 on bare oxides and graphite were 18% off, which passes (rev-vdW-DF2 was 29% off, and misses). The 20 prefactors of desorption were 1.5 decades off, mostly too high, which only just passes, but is no better than guessing one value for all. The 16 free-energy barriers to a first reaction on metals were 26% off, mostly too low, which misses (rev-vdW-DF2 was 26% off, mostly too low, and misses). The 14 free-energy barriers to a layer's decomposition on metals were 51% off, mostly too high, which misses, and is no better than guessing one value for all (rev-vdW-DF2 was 50% off, and misses). The worst was four times too high, in a perfect layer that left its fragments no free site, and 3 more layers gave no value. The 10 chances that a precursor reacts at a collision were 4.2 decades off, too high in 8, which misses, and is no better than guessing one value for all (rev-vdW-DF2 was 4.0 decades off, too high in 8, and misses). About half of those references are our estimates from the dose that saturates a face, whereas the calculation is for its best site. The 12 chances that H₂ or CH₄ reacts at a collision with a metal were 1.6 decades off, too high in 12, which passes (rev-vdW-DF2 was 1.0 decades off, too high in 10, and passes). The 43 full layers' densities were 27% off, which misses. On metals the outcome was right for 42 of 43 molecules that react on heating, and 18 of 27 that leave whole, which misses. Another 5 of its slowest cases hadn't ended. No rate was checked for a precursor of Mo, Ru or Hf, on a native oxide, or for any precursor on a layer. The SiOCH slab may not be in its lowest form. ", "definitions": "Energies are electronic ones, in eV, with no zero-point term. A binding energy, a top and a reaction energy count from the surface and the molecule apart, and are negative where they lie lower. A reaction's top is its highest saddle, or what stands in for one, and its products may lie higher still. Its barrier is that top above the whole molecule's bound state, as it's given. No barrier was searched between that state and the gas or a path's start, so the desorption barrier is taken as the binding's size. A reaction's values are those of the site where its path was followed, and its product may lie lower at another. A table of the fastest reaction's rates takes each method's own fastest at each temperature. But on a layer each reaction's way in from the gas was followed too, and gives the top where it's the harder step. A layer's loss counts from the intact layer, with any co-reactant apart. It's that of one of the better-held molecules, so a weaker one may go sooner, and the last ones later. A method that has no value for it is given r²SCAN+rVV10's in the fates. Those and the uptakes are a freshly dosed layer's, before any co-reactant. A star marks what is bound to the surface, and ·H a molecule or ligand that has taken up a hydrogen.", "rates": {"about": "Rates are by transition-state theory, from each named method's energies on r²SCAN+rVV10's structures, with a value for each temperature. The spread is the range of the methods' logarithms. rev-vdW-DF2 and optB88-vdW are close kin, so their agreement shows little. Gases are ideal, with their translation, rigid rotation, symmetry number and spin. Calculated vibrations are r²SCAN+rVV10's harmonic ones, of the whole molecule and of the surface's light atoms that it engages. A small imaginary one counts as real, and any under 50 cm⁻¹ is raised to that. Estimated vibrations come from a rule of ours, which turns a gas's rigid motions into soft vibrations and is fitted to calculated ones, so their prefactors are only typical ones. On 919 calculated states, most of them outside that fit, it misses the free energy's thermal part by 12% on average (about 13-fold in a rate at 280 °C), and by far more with bulky ligands, so it's shifted to match a like calculated state where there is one. For a bulky precursor that is bonded or reacting on an insulator's layer, that shift instead comes from fits of ours to how tightly its structure is held, made on about 4,000 calculated states. With each face left out in turn, they miss those states' thermal part by 5% on average (about threefold in a rate at 250 °C). They're less sure in the most crowded states, and at a top that is no saddle. On a conductor's layer the same fits are used, and are less sure, since they were made on insulators. They're corrected there by half of their mean miss on the clean face, for that precursor or else for others. Every site is taken to cover 0.2 nm², to match the calculated one, to ignore its neighbours and to trap each molecule that strikes it while it's empty. Desorption follows from that by detailed balance. “At once” marks a constant over kT/h, about 10¹³ s⁻¹, where this theory fails and no spread is given. A reaction's rate is how fast an unreacted site is converted for good, if that were its only reaction. A product can fall back until its by-product leaves, or until a further step uses it up, which is assumed to take a second. Only the time that a site spends unreacted is counted, so a rate can exceed that step's. A layer's group that leaves as a molecule counts as lost only once it's in the gas. An H atom that splits off an arriving molecule on a metal is assumed not to return. The rate includes the wait for a molecule, so it can't exceed the collisions, and methods that all reach that limit may still differ on the barrier. Tunnelling, other conformers and a weakly bound molecule's free gliding are left out, so the spread isn't the whole error. These are single steps on an ideal face, and not rates of growth.", "celsius": [150, 250, 350], "pressures_Pa": {"precursor": 10, "inhibitor": 100, "co-reactant": 100}}, "surfaces": {"Ru(0001)": {"is": "bare Ru(0001)", "work_function_eV": {"r²SCAN+rVV10": 5.15}}, "SiOCH": {"is": "methylated amorphous SiO₂ (a model of SiOCH), with 2.8 Si–CH₃ and 1.4 OH per nm²", "note": "This is one patch of 1.5 nm² of one glass, whose sites differ from each other and from other patches'. It has strained small rings, and hollows about 5 Å deep. Its methyls are all on top, where a real low-k film also has them inside, and often pores.", "slab's_band_edges_from_the_vacuum_eV": {"r²SCAN+rVV10": {"highest_filled": -7.73, "lowest_empty": -1.43}, "HSE06-D3(BJ)": {"highest_filled": -8.57, "lowest_empty": -1.24}}}}, "precursor_on_the_clean_surfaces": {"Ru(0001)": {"cell": "1.01 nm², 64 atoms before the gas, 3×3 k-points and 510 eV", "doubts": ["Some of these results are doubtful; see the notes after them."], "whole_molecule": {"held_by": "3 bonds between its Ru and the face's Ru and 5 bonds between its C and the face's Ru", "shortest_distances_Å": {"its Ru to the face's Ru": 2.56, "its C to the face's Ru": 2.14}, "its_most_stretched_bond": "Ru–C, by 114%", "bader_charge_of_the_bound_molecule_e": -0.38, "binding_energy_eV": {"r²SCAN+rVV10": -3.15, "rev-vdW-DF2": -2.7, "optB88-vdW": -2.62, "spread": "0.53 eV (17%)"}, "vibrations": "calculated", "desorption": {"log10_prefactor_per_second_at_250_C": 18.1, "log10_rate_constant_per_second": {"r²SCAN+rVV10": [-20.3, -13.0, -8.0], "rev-vdW-DF2": [-15.0, -8.6, -4.3], "optB88-vdW": [-14.0, -7.9, -3.7], "spread": [6.3, 5.1, 4.3]}}}, "fastest_reaction_by_r²SCAN+rVV10_at_250_C": {"equation": "Ru(EtCp)₂ → C₁₄H₁₇Ru* + H*, by C–H scission", "doubts": ["Its top is the highest structure on the lowest way through all that DFT's search calculated, and may be no true saddle.", "Some of these results are doubtful; see the notes after them."], "sort": "scission of one of its C–H bonds", "lengths_at_its_top_Å": {"C–H, parting": 1.44}, "bader_charge_of_the_gas's_atoms_at_its_end_e": -0.59, "barrier_eV": {"r²SCAN+rVV10": 0.21, "rev-vdW-DF2": 0.18, "optB88-vdW": 0.22, "spread": "0.04 eV (19%)"}, "vibrations": "calculated", "log10_prefactor_per_second_at_250_C": 13.0, "notes_on_the_results": {"doubts": ["An approximate top stands in for its transition state, so its rate is rough.", "On its path the molecule comes near its periodic image, so the values include that contact."]}}, "log10_rate_of_the_fastest_reaction_per_site_per_second": {"r²SCAN+rVV10": [4.2, 4.1, 4.1], "rev-vdW-DF2": [4.2, 4.1, 4.1], "optB88-vdW": [4.2, 4.1, 4.1], "spread": [0.0, 0.0, 0.0]}, "other_reactions": [{"equation": "Ru(EtCp)₂ → Ru(EtCp)* + EtCp*", "no_result": "DFT followed it, but its top, its product or its rate was unsound, so its values are left out. As calculated it wasn't clearly faster than those that are given, though it might be."}], "notes_on_the_results": {"doubts": ["The bound molecule comes within 2.3 Å of its periodic image, so its energy includes that contact.", "The bound molecule has a bond far longer than in the gas (Ru–C, by 114%), so it's only loosely called whole. Its binding, and the barriers that count from it, are those of a molecule that has already opened or partly come apart."]}}, "SiOCH": {"cell": "1.45 nm², 109 atoms before the gas, 1×1 k-points and 540 eV", "whole_molecule": {"held_by": "no bond or hydrogen bond, going by distances", "shortest_distances_Å": {"its C to the face's H": 2.1}, "bader_charge_of_the_bound_molecule_e": 0.03, "binding_energy_eV": {"r²SCAN+rVV10": -0.84, "rev-vdW-DF2": -0.77, "optB88-vdW": -1.1, "HSE06-D3(BJ)": -0.97, "ωB97M-V": -0.9, "spread": "0.33 eV (39%)"}, "vibrations": "calculated", "desorption": {"log10_prefactor_per_second_at_250_C": 17.3, "log10_rate_constant_per_second": {"r²SCAN+rVV10": [8.6, 10.3, 11.4], "rev-vdW-DF2": [9.3, 10.9, 11.9], "optB88-vdW": [5.5, 7.8, 9.3], "HSE06-D3(BJ)": [7.0, 9.0, 10.3], "ωB97M-V": [7.8, 9.6, 10.8], "spread": [3.8, 3.1, 2.6]}}}, "fastest_reaction_by_r²SCAN+rVV10_at_250_C": {"equation": "O–H* + Ru(EtCp)₂ → O–Ru(EtCp)* + EtCpH", "doubts": ["Some of these results are doubtful; see the notes after them."], "sort": "exchange of its EtCp with the face's O–H", "lengths_at_its_top_Å": {"O–H, parting": 1.24, "H–C, forming": 1.35, "Ru–O, forming": 2.17}, "barrier_eV": {"r²SCAN+rVV10": 2.02, "rev-vdW-DF2": 1.98, "optB88-vdW": 1.91, "HSE06-D3(BJ)": 2.21, "ωB97M-V": 2.35, "spread": "0.44 eV (22%)"}, "reaction_energy_with_the_by_product_in_the_gas_eV": {"r²SCAN+rVV10": 1.98, "rev-vdW-DF2": 1.89, "optB88-vdW": 1.57, "HSE06-D3(BJ)": 1.96, "ωB97M-V": 2.02, "spread": "0.45 eV (23%)"}, "desorption_barrier_of_the_by_product_eV": {"r²SCAN+rVV10": 1.73, "rev-vdW-DF2": 1.62, "optB88-vdW": 1.71, "HSE06-D3(BJ)": 1.57, "ωB97M-V": 1.57, "spread": "0.16 eV (9%)"}, "vibrations": "calculated", "log10_prefactor_per_second_at_250_C": 12.2, "notes_on_the_results": {"doubts": ["A stretch of its way has no located saddle, and a higher one may lie there."]}}, "log10_rate_of_the_fastest_reaction_per_site_per_second": {"r²SCAN+rVV10": [-18.6, -14.5, -11.5], "rev-vdW-DF2": [-17.8, -13.6, -10.9], "optB88-vdW": [-13.9, -10.6, -8.3], "HSE06-D3(BJ)": [-18.7, -14.3, -11.4], "ωB97M-V": [-19.5, -15.1, -12.5], "spread": [5.6, 4.5, 4.2]}}}, "inhibitor_on_the_clean_surfaces": {"Ru(0001)": {"cell": "1.01 nm², 64 atoms before the gas, 3×3 k-points and 510 eV", "whole_molecule": {"held_by": "no bond or hydrogen bond, going by distances", "shortest_distances_Å": {"its H to the face's Ru": 2.01}, "bader_charge_of_the_bound_molecule_e": 0.0, "binding_energy_eV": {"r²SCAN+rVV10": -1.06, "rev-vdW-DF2": -0.76, "optB88-vdW": -0.88, "spread": "0.30 eV (28%)"}, "vibrations": "calculated", "desorption": {"log10_prefactor_per_second_at_250_C": 17.5, "log10_rate_constant_per_second": {"r²SCAN+rVV10": [5.1, 7.5, 9.1], "rev-vdW-DF2": [8.8, 10.5, 11.6], "optB88-vdW": [7.3, 9.3, 10.6], "spread": [3.7, 3.0, 2.5]}}}, "fastest_reaction_by_r²SCAN+rVV10_at_250_C": {"equation": "SiMe₃(NHSiMe₃) → C₆H₁₈NSi₂* + H*, by C–H scission", "doubts": ["Some of these results are doubtful; see the notes after them."], "sort": "scission of one of its C–H bonds", "lengths_at_its_top_Å": {"C–H, parting": 1.45}, "bader_charge_of_the_gas's_atoms_at_its_end_e": -0.63, "barrier_eV": {"r²SCAN+rVV10": 0.3, "rev-vdW-DF2": 0.42, "optB88-vdW": 0.63, "spread": "0.33 eV (110%)"}, "vibrations": "calculated and estimated", "log10_prefactor_per_second_at_250_C": 10.6, "notes_on_the_results": {"doubts": ["Its reaction energy is that of a lower form of the product, to which no way was calculated."]}}, "other_reactions": [{"equation": "SiMe₃(NHSiMe₃) → SiMe₃* + NHSiMe₃*", "doubts": ["Some of these results are doubtful; see the notes after them."], "notes_on_the_results": {"doubts": ["Its top is a constrained structure, and no saddle.", "On its path the molecule comes near its periodic image, so the values include that contact."]}}, {"equation": "SiMe₃(NHSiMe₃) → Si₂C₅H₁₆N* + CH₃*", "doubts": ["Some of these results are doubtful; see the notes after them."], "notes_on_the_results": {"doubts": ["Its reaction energy is that of a lower form of the product, to which no way was calculated."]}}, {"equation": "SiMe₃(NHSiMe₃) → hmds* + H*, by N–H scission", "doubts": ["Some of these results are doubtful; see the notes after them."], "notes_on_the_results": {"doubts": ["Its reaction energy is that of a lower form of the product, to which no way was calculated."]}}]}, "SiOCH": {"cell": "1.45 nm², 109 atoms before the gas, 1×1 k-points and 540 eV", "whole_molecule": {"held_by": "1 hydrogen bond between its N and the face's H", "shortest_distances_Å": {"its N to the face's H": 1.75}, "bader_charge_of_the_bound_molecule_e": 0.07, "binding_energy_eV": {"r²SCAN+rVV10": -0.98, "rev-vdW-DF2": -0.95, "optB88-vdW": -1.25, "HSE06-D3(BJ)": -1.14, "ωB97M-V": -1.0, "spread": "0.30 eV (31%)"}, "vibrations": "calculated", "desorption": {"log10_prefactor_per_second_at_250_C": 18.8, "log10_rate_constant_per_second": {"r²SCAN+rVV10": [8.3, 10.4, 11.7], "rev-vdW-DF2": [8.6, 10.6, 11.9], "optB88-vdW": [5.1, 7.7, 9.5], "HSE06-D3(BJ)": [6.4, 8.8, 10.4], "ωB97M-V": [8.0, 10.1, 11.5], "spread": [3.5, 2.9, 2.4]}}}, "fastest_reaction_by_r²SCAN+rVV10_at_250_C": {"equation": "O–H* + SiMe₃(NHSiMe₃) → O–SiMe₃* + SiMe₃(NH₂)", "sort": "exchange of its NHSiMe₃ with the face's O–H", "lengths_at_its_top_Å": {"O–H, parting": 1.72, "H–N, forming": 1.04, "Si–O, forming": 2.25}, "barrier_eV": {"r²SCAN+rVV10": 0.82, "rev-vdW-DF2": 0.75, "optB88-vdW": 0.74, "HSE06-D3(BJ)": 0.84, "ωB97M-V": 0.78, "spread": "0.10 eV (12%)"}, "reaction_energy_with_the_by_product_in_the_gas_eV": {"r²SCAN+rVV10": -0.82, "rev-vdW-DF2": -0.8, "optB88-vdW": -0.92, "HSE06-D3(BJ)": -0.88, "ωB97M-V": -0.84, "spread": "0.12 eV (15%)"}, "desorption_barrier_of_the_by_product_eV": {"r²SCAN+rVV10": 0.44, "rev-vdW-DF2": 0.37, "optB88-vdW": 0.6, "HSE06-D3(BJ)": 0.55, "ωB97M-V": 0.5, "spread": "0.23 eV (52%)"}, "vibrations": "calculated", "log10_prefactor_per_second_at_250_C": 11.6}, "other_reactions": [{"equation": "SiMe₃(NHSiMe₃) → hmds* + H*, by N–H scission, opening one of the face's Si–O bonds", "doubts": ["Some of these results are doubtful; see the notes after them."], "r²SCAN+rVV10": {"reaction_energy_eV": 1.0}, "notes_on_the_results": {"doubts": ["At 250 °C its product mostly falls back.", "A stretch of its way has no located saddle, and a higher one may lie there.", "Its saddle is very loose, or another motion's."]}}]}}, "inhibitor_layers": {"Ru(0001)": {"form": "a layer of Si₂C₆H₁₈N from SiMe₃(NHSiMe₃), held by C–Ru and N–Ru bonds (SiMe₃(NHSiMe₃) → Si₂C₆H₁₈N* + ½ H₂)", "doubts": ["Some of these results are doubtful; see the notes after them."], "molecules_in_the_cell": 3, "molecules_per_nm2": 1.9, "height_Å": 6.5, "bonds_to_the_face": {"Si–Ru": {"for_each_molecule": 0.3, "mean_Å": 3.03}, "C–Ru": {"for_each_molecule": 3.0, "mean_Å": 2.27}, "N–Ru": {"for_each_molecule": 0.3, "mean_Å": 2.41}}, "share_of_the_face_hidden_from_above": 0.91, "widest_opening_from_above_Å": 1.9, "widest_opening_with_one_missing_Å": 4.9, "energy_of_adding_the_first_eV": {"r²SCAN+rVV10": -1.51, "rev-vdW-DF2": -1.16, "optB88-vdW": -1.1, "spread": "0.41 eV (27%)"}, "loss_by_heat": {"equation": "C₆H₁₈NSi₂* → CH₂* + C₅H₁₆NSi₂*", "doubts": ["Only the scission of one of each molecule's Si–C bonds was searched. Its other bonds may part far sooner.", "Some of these results are doubtful; see the notes after them."], "vibrations": "calculated and estimated", "log10_rate_of_crossing_its_top_per_molecule_per_second": {"r²SCAN+rVV10": [11.3, 11.6, 11.8], "rev-vdW-DF2": [11.4, 11.7, 11.9], "optB88-vdW": [10.6, 11.1, 11.4], "spread": [0.8, 0.6, 0.5]}, "notes_on_the_results": {"doubts": ["By r²SCAN+rVV10 at 250 °C its product mostly falls back, so its rate of crossing is an upper limit on its decomposing by this path.", "In C₆H₁₈NSi₂* → CH₂* + C₅H₁₆NSi₂* nothing was followed to the gas. Its products lie where the path ended, which may be far above their lowest places. So the molecule may decompose nearly as fast as it crosses that top."]}}, "notes_on_the_results": {"doubts": ["The program warned of the cell with 4 molecules (density in vacuum)."]}}, "SiOCH": {"form": "a layer of SiC₃H₉ from SiMe₃(NHSiMe₃), held by Si–O bonds, in place of some of the face's H (SiMe₃(NHSiMe₃) + H* → SiC₃H₉* + SiC₃H₁₁N)", "doubts": ["Some of these results are doubtful; see the notes after them."], "molecules_in_the_cell": 1, "molecules_per_nm2": 0.7, "height_Å": 3.5, "bonds_to_the_face": {"Si–O": {"for_each_molecule": 1.0, "mean_Å": 1.66}}, "share_of_the_face_hidden_from_above": 0.22, "widest_opening_from_above_Å": 10.0, "face's_protons_left_in_the_cell": {"O–H": 1}, "energy_of_adding_the_first_eV": {"r²SCAN+rVV10": -0.82, "rev-vdW-DF2": -0.8, "optB88-vdW": -0.92, "HSE06-D3(BJ)": -0.89, "ωB97M-V": -0.84, "spread": "0.12 eV (15%)"}, "loss_by_H₂": {"equation": "C₃H₉Si* + H₂ → C₃H₁₀Si + H*", "top_eV": {"r²SCAN+rVV10": 2.55, "rev-vdW-DF2": 2.5, "optB88-vdW": 2.53, "HSE06-D3(BJ)": 2.56, "ωB97M-V": 2.67, "spread": "0.17 eV (7%)"}, "reaction_energy_with_the_by_product_in_the_gas_eV": {"r²SCAN+rVV10": 1.37, "rev-vdW-DF2": 1.33, "optB88-vdW": 1.5, "HSE06-D3(BJ)": 1.37, "ωB97M-V": 1.38, "spread": "0.17 eV (12%)"}, "vibrations": "calculated", "log10_rate_per_molecule_per_second": {"r²SCAN+rVV10": [-27.2, -21.3, -17.3], "rev-vdW-DF2": [-26.5, -20.8, -16.8], "optB88-vdW": [-26.9, -21.1, -17.1], "HSE06-D3(BJ)": [-27.3, -21.3, -17.3], "ωB97M-V": [-28.6, -22.4, -18.2], "spread": [2.1, 1.6, 1.4]}}, "notes_on_the_results": {"doubts": ["The layer that we call full hides 22% of the face, not counting the face's own groups, and has an opening 10.0 Å wide. One more molecule can be added, and only our criterion on its energy stops the layer there."]}}}, "precursor_on_a_full_layer": {"SiOCH": {"cell": "1.45 nm², with 121 atoms in the slab and its layer, 1×1 k-points and a cutoff of 540 eV", "whole_molecule": {"held_by": "no bond or hydrogen bond, going by distances", "shortest_distances_Å": {"its H to the face's O": 2.51}, "height_of_its_Ru_above_the_undisturbed_layer's_highest_heavy_atom_Å": 0.0, "bader_charge_of_the_bound_molecule_e": 0.01, "binding_energy_eV": {"r²SCAN+rVV10": -0.72, "rev-vdW-DF2": -0.65, "optB88-vdW": -0.97, "HSE06-D3(BJ)": -0.84, "ωB97M-V": -0.83, "spread": "0.32 eV (44%)"}, "vibrations": "estimated", "desorption": {"log10_prefactor_per_second_at_250_C": 18.2, "log10_rate_constant_per_second": {"r²SCAN+rVV10": [11.0, 12.4, "at once"], "rev-vdW-DF2": [11.9, "at once", "at once"], "optB88-vdW": [8.0, 10.0, 11.3], "HSE06-D3(BJ)": [9.5, 11.2, 12.3], "ωB97M-V": [9.6, 11.3, 12.4], "spread": [3.9, null, null]}}}, "fastest_reaction_by_r²SCAN+rVV10_at_250_C": {"equation": "O–H* + Ru(EtCp)₂ → O–Ru(EtCp)* + EtCpH", "sort": "exchange of its EtCp with the face's O–H", "lengths_at_its_top_Å": {"O–H, parting": 1.26, "H–C, forming": 1.35, "Ru–O, forming": 2.15}, "reaction_energy_with_the_by_product_in_the_gas_eV": {"r²SCAN+rVV10": 2.53, "rev-vdW-DF2": 2.55, "optB88-vdW": 2.17, "HSE06-D3(BJ)": 2.53, "ωB97M-V": 2.53, "spread": "0.38 eV (15%)"}, "desorption_barrier_of_the_by_product_eV": {"r²SCAN+rVV10": 1.6, "rev-vdW-DF2": 1.57, "optB88-vdW": 1.71, "HSE06-D3(BJ)": 1.43, "ωB97M-V": 1.48, "spread": "0.28 eV (18%)"}, "vibrations": "estimated", "log10_prefactor_per_second_at_250_C": 12.6}, "log10_rate_of_the_fastest_reaction_per_site_per_second": {"r²SCAN+rVV10": [-25.8, -20.1, -16.3], "rev-vdW-DF2": [-26.0, -20.3, -16.6], "optB88-vdW": [-21.2, -16.5, -13.3], "HSE06-D3(BJ)": [-25.7, -20.1, -16.6], "ωB97M-V": [-25.7, -20.4, -17.2], "spread": [4.8, 3.9, 3.9]}}}, "precursor_on_a_layer_with_one_molecule_missing": {"SiOCH": "The cell holds one molecule, so this is the clean surface."}, "comparison": {"about": "These are calculated steps on ideal slabs, and no forecast of whether or where a film grows, even where the methods agree. A rule that we built on such steps called 22 of 50 published cases of selective deposition rightly (44%), where always saying “no selectivity” gets 25. What follows comes from the same states as the rates above. The precursor's uptake is how often an empty site gains it for at least a second. Where the bound molecule stays that long, every collision is assumed to count, less any that a calculated saddle before that state turns back. Otherwise it's the collisions times the chance of its likeliest reaction that leaves its central atom there. It has a range where a product can fall back or carry that atom off, or where the whole molecule, if it ignored its neighbours, would fill most sites but leaves within a second, as the further step that uses that state up takes a second or no time. Where r²SCAN+rVV10 has a by-product leave within that second, its calculated exit is the further step, and gives no range. By our own criterion the inhibitor stays where a lone molecule takes the layer's form within 100 s at 100 Pa, and then can't return to the gas within a second. A form that loses an H to a metal, or an acidic one to a bare metallic nitride's N or a metal's adsorbed O (whose hop to the metal is assumed), stays instead unless it's over 0.2 eV uphill in free energy, with that H adsorbed or gone as H₂ at 0.1 Pa, and always where we lack the H's energy. The layer is then taken to be complete, unless heat removes one of its molecules, or takes one over the top of a scission on a metal (other than a β hydrogen's), within a second, which may only thin it, and the precursor then has no rate. Nor has it where a form that wouldn't last crosses such a top, or loses one of two fragments other than H, sooner than it returns to the gas. Otherwise, where no form stays the surface is taken to be clean, though a few molecules may still break there, and where only another form does, whose layer wasn't calculated, the precursor has no rate. A layer is full by our own cut-off on what a further molecule gains, and a missing molecule's site is as it was before the inhibitor came. Further bonds, cross-links and reactions of a molecule's leftover ligands are left out, and only a few sorts of loss were searched. A form that has given off a by-product is assumed not to return, though on a hydroxylated oxide it might, by taking a neighbouring OH's proton.", "the_inhibitor's_fate": {"Ru(0001)": {"note": "These leave out a possible way of decomposing, which wasn't searched.", "r²SCAN+rVV10": ["thins or decomposes", "thins or decomposes", "thins or decomposes"], "rev-vdW-DF2": ["thins or decomposes", "thins or decomposes", "thins or decomposes"], "optB88-vdW": ["thins or decomposes", "thins or decomposes", "thins or decomposes"]}, "SiOCH": {"note": "These leave out its decomposition, which has no calculated rate.", "r²SCAN+rVV10": ["stays", "stays", "stays"], "rev-vdW-DF2": ["stays", "stays", "stays"], "optB88-vdW": ["stays", "stays", "stays"], "HSE06-D3(BJ)": ["stays", "stays", "stays"], "ωB97M-V": ["stays", "stays", "stays"]}}, "log10_of_the_precursor's_uptake_on_Ru(0001)_over_that_on_SiOCH": {"without the inhibitor": {"r²SCAN+rVV10": ["18.8 to 22.8", 18.6, 15.6], "rev-vdW-DF2": ["19.1 to 22.0", 17.8, 15.0], "optB88-vdW": ["14.4 to 18.1", 14.7, 12.4], "spread": [4.7, 3.9, 3.2]}}, "at_250_C": {"the inhibitor": "By r²SCAN+rVV10, on Ru(0001) the inhibitor thins or decomposes, and on SiOCH it stays. On Ru(0001) heat breaks up a better-held molecule of the layer in very roughly 10^-12 s (C₆H₁₈NSi₂* → CH₂* + C₅H₁₆NSi₂*, -0.3 eV), though its fragments may rejoin. What that leaves can differ from the calculated gap. On SiOCH one more molecule would still lower the free energy, by about 0.3 eV, so a real layer may be denser, and may block better. On SiOCH the layer that we call full hides only 22% of the face, not counting any groups of the face's own. On SiOCH no rate is given for the layer's loss by heat.", "without the inhibitor": "By r²SCAN+rVV10, on Ru(0001) the precursor binds by 3.2 eV and stays, and is assumed to be taken up at every collision, which is an upper limit, as any barrier on its way in is left out. On Ru(0001) its bound state already has a bond far longer than in the gas, and so is partly reacted. On SiOCH the precursor is taken up by reacting (O–H* + Ru(EtCp)₂ → O–Ru(EtCp)* + EtCpH), at under 10^-10 s⁻¹. On SiOCH part of that reaction's way has no calculated top, so the rate may be too high. Its calculated uptake is at least tenfold faster on Ru(0001) by all 3 methods."}}, "run_times": {"about": "Measured hours of all the calculations that this pair draws on, most of which other records share. A card is a GPU.", "programs": ["dft", "dft", "PET-MAD-S 1.6.0", "simple-dftd3 1.7"], "r²SCAN+rVV10": {"core_hours": 2775.29, "card_hours": 0.36}, "rev-vdW-DF2": {"core_hours": 241.27}, "optB88-vdW": {"core_hours": 252.42}, "HSE06-D3(BJ)": {"core_hours": 5.03, "card_hours": 0.14}, "ωB97M-V": {"core_hours": 15.08, "card_hours": 0.28}, "searches, and other runs": {"core_hours": 660.53, "card_hours": 0.24}}}